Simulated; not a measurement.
{"formula": "Pd3Cu5", "space_group": "Cmmm", "property": "relaxed structure and formation energy", "method": {"name": "r²SCAN", "program": "dft", "known_error": "On alloys and other crystals with few anions or none in our tests, it missed measured formation enthalpies by 0.05 eV per atom and volumes by 1.5% on average."}, "notes": ["A learned potential took the relaxation's first steps, and DFT finished it. No distortion of lower symmetry was looked for, except any that an order of spins or orbitals brings, so the crystal may be unstable against one.", "The hull is built from a list of measured and predicted phases of these elements, in the same method. Most of those were relaxed by a learned potential and then loosely by DFT, which in a few left the potential's cell as it was.", "In our tests the cohesive energies of 22 transition metals missed by 0.4 eV per atom on average, and a compound carries its elements' errors in proportion.", "The states at the Fermi level are averaged over about 0.1 eV.", "A label such as Pd1 counts that element's sites, in the structure's order.", "The formation energy is relative to fcc Pd (ferromagnetic in r²SCAN, unlike the real metal; the moments lower it by about 10 meV per atom) and fcc Cu.", "Our list of phases has no other structure of this formula, so none was compared."], "structure": {"cell": {"a": 7.022, "b": 7.67, "c": 3.82}, "sites": [["Pd", "2a", 0, 0, 0], ["Pd", "4j", 0, 0.2601, 0.5], ["Cu", "2b", 0.5, 0, 0], ["Cu", "4e", 0.25, 0.25, 0], ["Cu", "4h", 0.2484, 0, 0.5]], "relaxed_in": "r²SCAN", "before_relaxation": {"source": "a calculated one, made by putting other elements into a structure from the Materials Project or the Crystallography Open Database and relaxing it with the learned potential PET-OMat", "space_group": "Cmmm", "cell": {"a": 7.22, "b": 7.694, "c": 3.811}, "sites": [["Pd", "2a", 0, 0, 0], ["Pd", "4j", 0, 0.2602, 0.5], ["Cu", "2b", 0.5, 0, 0], ["Cu", "4e", 0.25, 0.25, 0], ["Cu", "4h", 0.2485, 0, 0.5]]}}, "values": {"formation_energy_eV_per_atom": -0.105, "energy_above_hull_meV_per_atom": 11, "cohesive_energy_eV_per_atom": 4.08, "band_gap_eV": 0.0, "states_at_fermi_level_per_eV_per_atom": 0.35, "unenhanced_sommerfeld_coefficient_mJ_per_K2_per_mol_of_atoms": 0.82, "density_g_per_cm3": 10.28, "volume_Å3_per_atom": 12.86, "magnetic_order": "none", "dimensions_of_bonding": 3, "is_polar": false, "nearest_neighbours_Å": {"Pd–Cu": 2.55, "Cu–Cu": 2.6}, "neighbours": {"Pd1": "8 Cu (4 at 2.59 and 4 at 2.60 Å) and 4 Pd at 2.76 Å [cuboctahedron]", "Pd2": "10 Cu (2 at 2.55, 4 at 2.60 and 4 at 2.65 Å) and 2 Pd at 2.76 Å [cuboctahedron]", "Cu1": "8 Cu at 2.60 Å and 4 Pd at 2.65 Å [cuboctahedron]", "Cu2": "6 Pd at 2.60 Å and 6 Cu (2 at 2.60 and 4 at 2.71 Å) [cuboctahedron]", "Cu3": "6 Pd (2 at 2.55, 2 at 2.59 and 2 at 2.65 Å) and 6 Cu (2 at 2.60 and 4 at 2.71 Å) [cuboctahedron]"}, "lowest_mixture_of_other_formulas": [{"formula": "Pd3Cu4", "space_group": "R-3", "share_of_atoms": 0.7, "formation_energy_eV_per_atom": -0.121, "structure_is_from": "Alexandria"}, {"formula": "PdCu3", "space_group": "P4/mmm", "share_of_atoms": 0.3, "formation_energy_eV_per_atom": -0.102, "structure_is_from": "the Materials Project"}], "energy_above_that_mixture_meV_per_atom": 11}, "notes_on_the_results": {"notes": ["The relaxed crystal is itself among the listed phases, one from Alexandria.", "No lower state came from starting with parallel spins."]}, "run_times": {"relaxation_and_ground_state": ["r²SCAN single point, 5 runs (8 atoms): from 5 s (300 k-points, light settings) to 42 s (300 k-points, spin-polarised, light settings) on 4 vCPUs (AMD EPYC), summing to 1.9 min.", "r²SCAN relaxation (8 atoms, 360 k-points, 9 steps): 84 s on 16 vCPUs (Intel Xeon).", "r²SCAN single point with band energies (8 atoms, 448 k-points, bands at 336 k-points): 20 s on 16 vCPUs (Intel Xeon).", "Together these used 35 vCPU-minutes."]}}